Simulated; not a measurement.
{"formula": "CsMgCrCl6", "space_group": "P312", "property": "magnetic ground state among collinear orders", "method": {"name": "r²SCAN+U+rVV10 (U = 1 eV on Cr)", "program": "dft", "known_error": "On oxides and halides with a U in our tests, it told rightly whether a magnet has a net moment or is an antiferromagnet in 158 of 184, missed measured ordered moments by 0.3 μB on average, and gave an order to 10 of 11 that really have none. Its competing phases and elements may have used any of our builds. Put on one zero, their energies agreed within 0.13 meV per atom in nine of ten, but about one magnetic run in fifty ended in another state."}, "notes": ["The moments are spins alone, and a site's is that within a sphere whose radius is about 0.4 of its atom's shortest bond.", "In our tests on five chlorides and bromides, the gap in r²SCAN with a U was up to 1.5 eV too narrow."], "caution": "Some of these results are doubtful; see the notes after them.", "structure": {"cell": {"a": 6.27, "c": 7.805}, "sites": [["Cs", "1a", 0, 0, 0], ["Mg", "1d", "1/3", "2/3", 0.5], ["Cr", "1f", "2/3", "1/3", 0.5], ["Cl", "6l", 0.3721, 0.0153, 0.3246]], "relaxed_in": "r²SCAN+U+rVV10 (U = 1 eV on Cr)", "starting_structure": "a calculated one from the Alexandria database"}, "values": {"magnetic_order": "ferromagnetic", "kind_of_order_is_decided_in_this_method": false, "net_moment_μB_per_formula_unit": 3.0, "magnetisation_T": 0.13, "site_moments_μB": {"Cr": 2.75}, "list_of_orders": [{"order": "parallel spins", "energy_meV_per_magnetic_atom": 0}, {"order": "spins opposed in none of the Cr–Cr pairs at 6.27 Å and all at 7.81 Å", "energy_meV_per_magnetic_atom": 0.0}, {"order": "spins opposed in 2/3 of the Cr–Cr pairs at 6.27 Å and none at 7.81 Å", "energy_meV_per_magnetic_atom": 0.3}, {"order": "spins opposed in 2/3 of the Cr–Cr pairs at 6.27 Å and all at 7.81 Å", "energy_meV_per_magnetic_atom": 0.3}]}, "ground_state": {"method": "r²SCAN+U+rVV10", "program": "dft", "energy_above_hull_meV_per_atom": 37}, "notes_on_the_results": {"notes": ["By their coarse meshes of k-points, the list's energies can be several meV off.", "The lowest orders that were compared lie within 1 meV per magnetic atom of each other, so in this method the crystal would order only below about 10 K, if at all, unless other pairs of spins couple more strongly.", "The magnetic order is undecided, since the lowest states are too close to rank with confidence. One of them has opposed spins and no net moment, and the values are for another.", "This is the lowest state found from five collinear starts. The list's distances and energies, per Cr, are from rougher runs with fewer k-points, on the structure relaxed from parallel spins. With the full k-points, and relaxed only where that promised a gain, the best other state lies within 0.1 meV per Cr of it. In the rougher runs, an opposed order at +0.3 meV per Cr has a gap in r²SCAN+U+rVV10 that is 0.10 eV wider than parallel spins'. The list leaves out the state without moments, which lies at +3471."]}}